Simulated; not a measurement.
{"formula": "AgSbO3", "space_group": "R-3", "property": "large polarons", "method": {"name": "r²SCAN, by Fröhlich's model and Feynman's solution of it, from the band masses, the Born charges and the vibrations at Γ", "program": "dft", "known_error": "In our tests on six simple semiconductors and halides, the electrons' coupling lay within 20% of the value that follows from measurements in five (listed by Devreese, arXiv:cond-mat/0004497) and was half of it in CuCl (whose measured phonon we took from memory), and holes, edges of d or f bands and compounds of Pb, Bi or Po weren't tested."}, "notes": ["Spin–orbit coupling is left out. Where an edge is made of the levels of Sb, other than s levels, it can change that carrier's mass severalfold, and the other values change with the mass.", "Masses are in electron masses, at the polar phonons' energy from each band edge, and α is the Fröhlich coupling. The model leaves out short-range forces, which can trap a carrier whatever its α.", "Here k is in the reciprocal vectors of the cell that is given.", "The remaining notes are on the crystal's structure and ground state.", "A real form can lie above another if it is made at high pressure or temperature. DFT can also misrank two forms, as r²SCAN puts rutile above anatase, and hcp Co above bcc.", "r²SCAN puts Cu's and Ag's filled d levels too high, so such a compound's gap is typically 0.8 to 1.5 eV too narrow, and can close."], "caution": "Some of these results are doubtful; see the notes after them.", "structure": {"cell": {"a": 5.341, "c": 16.773}, "sites": [["Ag", "6c", 0, 0, 0.1392], ["Sb", "6c", 0, 0, 0.3371], ["O", "18f", 0.0068, 0.3883, 0.9333]], "relaxed_in": "r²SCAN", "starting_structure": "a calculated one from the Materials Project"}, "values": {"electron_frohlich_coupling": 1.2, "electron_polaron_binding_meV": 57, "electron_polaron_mass_m_e": 0.32, "hole_frohlich_coupling": 3.69, "hole_polaron_binding_meV": 184, "hole_polaron_mass_m_e": 6.6, "mean_longitudinal_polar_phonon_meV": 47}, "ground_state": {"method": "r²SCAN", "program": "dft", "energy_above_hull_meV_per_atom": 19, "magnetic_order": "none"}, "notes_on_the_results": {"notes": ["ε∞ is 4.41 and ε₀ is 10.3, and 1/ε∞ − 1/ε₀, as a mean over directions, is 0.130. The longitudinal polar modes that screen most lie between 14 and 81 meV. One mean stands for them only roughly.", "Electrons, at Γ: the conductivity mass is 0.26, and α uses ⟨√m⟩² = 0.26. Summed over the polar modes, α is 1.20, and with a mean phonon of 47 meV the length √(ħ/2mω) is 17.8 Å. The polaron is bound by 56.7 meV, and its mass is 0.32.", "Holes, at a point near k = (0.28, −0.09, 0.53): the conductivity mass is 2.3, and α uses ⟨√m⟩² = 2.5. Summed over the polar modes, α is 3.69, and with a mean phonon of 47 meV the length √(ħ/2mω) is 5.7 Å. The polaron is bound by 184 meV, and its mass is 6.6. With the band's anisotropy, the coupling adds to the polaron's mass, to first order, as α = 4.62 would in a round band. By direction and band, the masses run from about 1.0 to 8.4 or more, so one mass stands for them only roughly. So heavy a carrier, with so short a length, may really be a small polaron, which this model doesn't describe. The band is no ellipsoid, and by a rough estimate its warping could change the polaron's mass by a tenth to a fifth. At Γ the valence bands are within 0.03 eV of this edge, which a parabola with that conductivity mass wouldn't be, so the holes' values are rough.", "Each band within 0.12 eV of an edge is calculated out to 0.4 Å⁻¹ from it, and interpolated smoothly between the calculated directions. The conductivity mass is from the carriers' mean squared speed in those bands, by Boltzmann's weights. Their kT is set to two fifths of the phonons' energy, so that a parabolic band's current would be carried at that energy.", "For the coupling and the range of masses, a band is taken as a parabola in each direction, which understates α and the polaron's mass where it flattens further out. Where it doesn't reach the phonons' energy, the parabola is fitted where it comes nearest to that, and is rough. In the coupling, a split-off band counts by its Boltzmann factor at 300 K, or is left out if it's over 0.04 eV away and flat in some direction. A polaron's mass is the conductivity mass times the factor that Feynman's whole solution gives for the ellipsoid that best fits its band.", "With so narrow a calculated gap, ε∞ and a light band's mass can be far off, and the polarons' values with them.", "The remaining notes are on the crystal's structure and ground state.", "The crystal lies 19 meV per atom above another structure of this formula, a measured one (COD 4336321) in space group Fd-3m."]}, "run_times": {"this_property": ["r²SCAN DFPT Γ-point phonons, permittivity and Born charges with their ground state (10 atoms, 320 k-points, further k-points of its own for the field's response): 5.0 min on 4 vCPUs (Intel Xeon 6975P-C).", "r²SCAN single point with band energies (10 atoms, 196 k-points, bands at 77 k-points): 13 s on 4 vCPUs (AMD EPYC).", "r²SCAN single point with band energies (10 atoms, 196 k-points, bands at 393 k-points): 15 s on 16 vCPUs (AMD EPYC).", "Together these used 25 vCPU-minutes."]}}